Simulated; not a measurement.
{"formula": "BaYMg17", "space_group": "R3m", "property": "relaxed structure and formation energy", "method": {"name": "r²SCAN", "program": "dft", "known_error": "On alloys and other crystals with few anions or none in our tests, it missed measured formation enthalpies by 0.05 eV per atom and volumes by 1.5% on average. Its competing phases and elements may have used any of our builds. Put on one zero, their energies agreed within 0.13 meV per atom in nine of ten, but about one magnetic run in fifty ended in another state."}, "notes": ["A learned potential took the relaxation's first steps, and DFT finished it. No distortion of lower symmetry was looked for, except any that an order of spins or orbitals brings, so the crystal may be unstable against one.", "The hull is built from a list of measured and predicted phases of these elements, in the same method. Most of those were relaxed by a learned potential and then loosely by DFT, which in a few left the potential's cell as it was.", "In our tests the cohesive energies of 22 transition metals missed by 0.4 eV per atom on average, and a compound carries its elements' errors in proportion.", "The states at the Fermi level are averaged over about 0.1 eV.", "A label such as Mg1 counts that element's sites, in the structure's order.", "The formation energy is relative to bcc Ba, hcp Y (ferromagnetic in r²SCAN, unlike the real metal; the moments lower that metal by about 40 meV per Y atom) and hcp Mg.", "Our list of phases has no other structure of this formula, so none was compared."], "values": {"formation_energy_eV_per_atom": -0.042, "energy_above_hull_meV_per_atom": 15, "cohesive_energy_eV_per_atom": 1.9, "band_gap_eV": 0.0, "states_at_fermi_level_per_eV_per_atom": 0.48, "unenhanced_sommerfeld_coefficient_mJ_per_K2_per_mol_of_atoms": 1.12, "density_g_per_cm3": 2.22, "volume_Å3_per_atom": 25.19, "magnetic_order": "none", "dimensions_of_bonding": 3, "is_polar": true, "nearest_neighbours_Å": {"Mg–Mg": 2.99, "Y–Mg": 3.5, "Ba–Mg": 3.7}, "neighbours": {"Ba": "19 Mg at 3.70 to 3.98 Å", "Y": "19 Mg at 3.50 to 4.17 Å", "Mg1": "13 Mg at 3.02 to 3.47 Å and 1 Y at 3.50 Å", "Mg2": "13 Mg at 3.02 to 3.43 Å and 1 Ba at 3.71 Å", "Mg3": "10 Mg at 2.99 to 3.19 Å, 1 Y at 3.91 Å and 1 Ba at 3.98 Å [icosahedron]", "Mg4": "9 Mg at 2.99 to 3.20 Å, 2 Y at 3.73 and 4.17 Å and 1 Ba at 3.80 Å", "Mg5": "9 Mg at 3.00 to 3.39 Å, 1 Y at 3.75 Å and 2 Ba at 3.93 and 3.96 Å [distorted icosahedron]", "Mg6": "10 Mg at 2.99 to 3.47 Å, 1 Y at 3.63 Å and 1 Ba at 3.70 Å"}, "lowest_mixture_of_other_formulas": [{"formula": "BaMg11", "space_group": "I4_1/amd", "share_of_atoms": 0.632, "formation_energy_eV_per_atom": -0.057, "structure_is_from": "Alexandria"}, {"formula": "Y2Mg7", "space_group": "Cmcm", "share_of_atoms": 0.237, "formation_energy_eV_per_atom": -0.092, "structure_is_by_analogy": true}, {"formula": "Mg", "share_of_atoms": 0.132}], "energy_above_that_mixture_meV_per_atom": 15}, "structure": {"cell": {"a": 10.401, "c": 15.326}, "sites": [["Ba", "3a", 0, 0, 0.0011], ["Y", "3a", 0, 0, 0.3341], ["Mg", "3a", 0, 0, 0.5622], ["Mg", "3a", 0, 0, 0.7591], ["Mg", "9b", 0.1671, 0.8329, 0.4969], ["Mg", "9b", 0.1692, 0.8308, 0.1487], ["Mg", "9b", 0.1733, 0.8267, 0.8448], ["Mg", "18c", 0.0375, 0.3666, 0.3301]], "relaxed_in": "r²SCAN", "before_relaxation": {"source": "a calculated one from the Alexandria database", "space_group": "R3m", "cell": {"a": 10.422, "c": 15.376}, "sites": [["Ba", "3a", 0, 0, 0], ["Y", "3a", 0, 0, 0.3356], ["Mg", "3a", 0, 0, 0.5622], ["Mg", "3a", 0, 0, 0.7589], ["Mg", "9b", 0.1682, 0.8318, 0.4976], ["Mg", "9b", 0.1695, 0.8305, 0.1483], ["Mg", "9b", 0.1748, 0.8252, 0.8449], ["Mg", "18c", 0.0367, 0.3657, 0.3304]]}}, "notes_on_the_results": {"notes": ["The relaxed crystal is itself among the listed phases, one from Alexandria.", "No moments survive from a start with parallel spins."]}, "run_times": {"relaxation_and_ground_state": ["The learned potential PET-MAD, first guess at the structure, which DFT may not use (19 atoms): 47 s on 4 vCPUs (AMD EPYC).", "r²SCAN single point, 4 runs (19 atoms): from 28 s (80 k-points, light settings) to 51 s (200 k-points) on 4 vCPUs (Intel Xeon), summing to 2.6 min.", "r²SCAN relaxation (19 atoms, 108 k-points, 4 steps): 33 s on 4 vCPUs (AMD EPYC 9R45).", "r²SCAN single point with band energies (19 atoms, 108 k-points, bands at 69 k-points): 52 s on 4 vCPUs (Intel Xeon 6975P-C).", "Together these used 19 vCPU-minutes."]}}